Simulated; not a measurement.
{"formula": "Ag2Ga6Al", "space_group": "R3", "property": "orbital make-up of the electronic states", "method": {"name": "r²SCAN, with Löwdin's projections of the states", "program": "our DFT code", "known_error": "In our tests on 61 crystals, our DFT code and VASP agreed within 0.05 eV on a centre and 1 point on a share nine times in ten, but another choice of orbitals often changes a share by 10 to 60% of itself, and typically moves a centre by 0.1 eV, or by 0.3 for an early metal's d and 0.7 for a metal's p."}, "notes": ["Our DFT code projects the states on free atoms' orbitals, made orthogonal by Löwdin's method, and our own script averages over energy, so counts and shares are approximate.", "A shell's centre is the mean energy of the middle 80% of its filled states, over all its element's atoms, and its marks are the means around their 10% and 90% points. Its count includes its share of the bonds, so a formally empty shell has one too.", "Energies are from the Fermi level, and states are counted down to −12 eV, or −17 for Ga 4s, Ga 4p and Al 3p. A shell may have gaps between its marks, so its centre is a mean and needn't be a level. Weight in a distant band can pull a mark far out, and the centre too.", "Densities of states are of both spins, and are converged to about 5%, except beside narrow peaks and in dips. Those at the Fermi level are averaged over about 0.1 eV, so beside a steep edge they take in its tail.", "The rest of the states lies in shells that aren't named, such as most elements' outer s, or in no orbital, as between the atoms. Most metals' empty p shells aren't projected on, so their neighbours' counts and shares take in part of that weight."], "structure": {"cell": {"a": 7.01, "c": 11.423}, "sites": [["Ag", "3a", 0, 0, 0], ["Ag", "3a", 0, 0, 0.2443], ["Ga", "9b", 0.0209, 0.2696, 0.5936], ["Ga", "9b", 0.0796, 0.6903, 0.0849], ["Al", "3a", 0, 0, 0.7713]], "relaxed_in": "r²SCAN", "starting_structure": "a calculated one from the Alexandria database"}, "values": {"filled_shells": {"Ag 4d": {"electrons_per_atom": 9.7, "centre_eV": -5.67, "lower_mark_eV": -6.7, "upper_mark_eV": -4.4}, "Ga 4s": {"electrons_per_atom": 1.2, "centre_eV": -5.76, "lower_mark_eV": -9.8, "upper_mark_eV": -1.3}, "Ga 4p": {"electrons_per_atom": 2.0, "centre_eV": -3.9, "lower_mark_eV": -8.6, "upper_mark_eV": -0.6}, "Al 3p": {"electrons_per_atom": 2.0, "centre_eV": -4.29, "lower_mark_eV": -9.0, "upper_mark_eV": -0.7}}, "states_at_the_fermi_level_per_eV_per_atom": 0.33, "mean_states_per_eV_per_atom_in_ranges_from_the_fermi_level": {"−1.5 to 0 eV": 0.35, "−0.3 to 0 eV": 0.33, "0 to 0.3 eV": 0.3, "0 to 1.5 eV": 0.34}, "shares_at_the_fermi_level_percent": {"Ga 4p": 58, "Ga 4s": 21, "Al 3p": 8, "Ag 4d": 4, "the rest": 8}, "states_at_the_fermi_level_per_eV_per_atom_of_its_element": {"Ag 4d": 0.061, "Ga 4s": 0.1, "Ga 4p": 0.28, "Al 3p": 0.25}}, "ground_state": {"method": "r²SCAN", "program": "our DFT code", "energy_above_hull_meV_per_atom": 119, "magnetic_order": "none"}, "notes_on_the_results": {"notes": ["Within 1.5 eV of the Fermi level the density of states, per eV and atom and averaged over about 0.1 eV, is highest (0.39) at −0.45 eV. Within 1.5 eV of the Fermi level it is lowest (0.27) at +0.30 eV."]}, "run_times": {"this_property": ["Our DFT code, r²SCAN single point with density of states (9 atoms, 7×7×7 k-mesh, 12×12×12 k-mesh for the density of states): 37 s on 16 vCPUs (Intel Xeon)."]}}